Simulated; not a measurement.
{"formula": "Ti2VTe4", "space_group": "Cm", "property": "orbital make-up of the electronic states", "method": {"name": "r²SCAN, with Löwdin's projections of the states", "program": "our DFT code", "known_error": "In our tests on 61 crystals, our DFT code and VASP agreed within 0.05 eV on a centre and 1 point on a share nine times in ten, but another choice of orbitals often changes a share by 10 to 60% of itself, and typically moves a centre by 0.1 eV, or by 0.3 for an early metal's d and 0.7 for a metal's p."}, "notes": ["Our DFT code projects the states on free atoms' orbitals, made orthogonal by Löwdin's method, and our own script averages over energy, so counts and shares are approximate.", "A shell's centre is the mean energy of the middle 80% of its filled states, over all its element's atoms, and its marks are the means around their 10% and 90% points. Its count includes its share of the bonds, so a formally empty shell has one too.", "Energies are from the valence-band top, and states are counted down to −17 eV. A shell may have gaps between its marks, so its centre is a mean and needn't be a level. Weight in a distant band can pull a mark far out, and the centre too.", "The shares of the highest filled and the lowest empty state are means over any states that are degenerate with them. Those within 0.3 eV can differ, since a flatter band nearby can outweigh that state.", "The rest of the states lies in shells that aren't named, such as most elements' outer s, or in no orbital, as between the atoms. Most metals' empty p shells aren't projected on, so their neighbours' counts and shares take in part of that weight.", "These states are calculated without spin–orbit coupling, which would split Te 5p, and could mix or swap the make-up of the band edges.", "The remaining notes are on the crystal's structure and ground state.", "r²SCAN can choose the wrong magnetic order, or give one to a crystal that really has none."], "caution": "The crystal's structure or ground state is in some doubt; see the notes after the results.", "structure": {"cell": {"a": 14.439, "b": 3.96, "c": 7.018, "beta": 118.48}, "sites": [["Ti", "2a", 0, 0, 0], ["Ti", "2a", 0.2417, 0, 0.2805], ["V", "2a", 0.496, 0, 0.5645], ["Te", "2a", 0.1318, 0, 0.8289], ["Te", "2a", 0.3627, 0, 0.7421], ["Te", "2a", 0.612, 0, 0.323], ["Te", "2a", 0.8785, 0, 0.2499]], "relaxed_in": "r²SCAN", "starting_structure": "a calculated one from the Materials Project"}, "values": {"filled_shells": {"Ti 3d": {"electrons_per_atom": 2.8, "centre_eV": -2.14, "lower_mark_eV": -5.4, "upper_mark_eV": -0.3}, "V 3d": {"electrons_per_atom": 3.9, "centre_eV": -1.58, "lower_mark_eV": -3.8, "upper_mark_eV": -0.6}, "Te 5s": {"electrons_per_atom": 1.8, "centre_eV": -11.7, "lower_mark_eV": -12.5, "upper_mark_eV": -9.9}, "Te 5p": {"electrons_per_atom": 4.5, "centre_eV": -3.37, "lower_mark_eV": -5.2, "upper_mark_eV": -1.7}}, "shares_within_0.3_eV_of_the_valence_band_top_percent": {"Ti 3d": 64, "Te 5p": 21, "V 3d": 12, "Te 5s": 1, "the rest": 3}, "shares_within_0.3_eV_of_the_conduction_band_bottom_percent": {"Ti 3d": 80, "Te 5p": 8, "V 3d": 8, "the rest": 4}, "shares_of_the_highest_filled_state_percent": {"Ti 3d": 58, "Te 5p": 27, "V 3d": 13, "the rest": 2}, "shares_of_the_lowest_empty_state_percent": {"Ti 3d": 80, "Te 5p": 10, "V 3d": 6, "Te 5s": 1, "the rest": 3}}, "ground_state": {"method": "r²SCAN", "program": "our DFT code", "energy_above_hull_meV_per_atom": 28, "magnetic_order": "antiferromagnetic", "kind_of_order_is_decided_in_this_method": false}, "notes_on_the_results": {"notes": ["The remaining notes are on the crystal's structure and ground state.", "The crystal lies 28 meV per atom above another structure of this formula, one from the Materials Project in space group C2/m.", "The magnetic order is undecided, since the lowest states are too close to rank with confidence.", "In its magnetic order, a distortion strains the crystal by up to 0.4% and shifts atoms by up to 0.02 Å, which is averaged out in the structure that is given.", "Calculated moments can open a gap as narrow as this crystal's in one that is really a metal, as r²SCAN's do in TaSe₂, though a real gap may also be wider."]}, "run_times": {"this_property": ["Our DFT code, r²SCAN single point with density of states (14 atoms, 180 k-points, 648-point k-mesh for the density of states, spin-polarised): 7.6 min on 16 vCPUs (AMD EPYC)."]}}